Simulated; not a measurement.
{"formula": "Eu(ClO4)3", "space_group": "P6_3/m", "property": "surface energy and band edges", "of": {"face": "(1 1 -2 0)", "termination": "O, with 2 O at 0.87 Å, half a plane of Cl2O2 at 1.23 Å, 2 O at 1.98 Å, Cl at 2.09 Å, 2 O at 2.23 Å and Cl at 2.67 Å beneath it as cut"}, "method": {"name": "r²SCAN on a slab, with HSE06 for the band edges that are marked so", "program": "dft", "known_error": "Magnets with a gap are untested, and on ten faces of other crystals ionisation energies were on average 0.8 eV too low in r²SCAN and 0.4 eV off in HSE06, and up to 1.7 and 1.1 too low."}, "notes": ["The slab was started in the crystal's magnetic order, and no other was tried at the face.", "Its f electrons can settle in other orbitals than the crystal's, which isn't checked directly. In our tests that moved a metal's surface energy by about 0.1 J/m², and made an oxide's far too high.", "The moments are sizes, for each element's outermost atoms, however deep those lie. Each is within a sphere whose radius is about 0.4 of its atom's shortest bond, so a change in that bond at the face changes the value by that alone.", "The cut isn't flat, but goes round some atoms.", "The cut breaks 4.3 Eu–O (2.53 to 2.54 Å) bonds per nm², for the two new faces together.", "The slab's atoms weren't shaken in DFT, so any distortion that orders the orbitals at the face may have been missed. In our tests with a U on six faces whose ions have a choice of orbitals, shaking lowered two surface energies, by 12 and 23%.", "The slab is bare and stoichiometric. A learned potential (PET-OMat) chose its cut and starting positions, from which r²SCAN relaxed it, with its middle held. A reconstruction may have been missed.", "The remaining notes are on the crystal's structure and ground state.", "r²SCAN puts Eu's filled 4f levels too high, which narrows the gap of a compound of divalent Eu or closes it, and its volume can be 5% too small. It also binds trivalent Eu too weakly, by about 0.6 eV for each Eu atom beyond its usual error, in our test against measurement.", "Beside the open 4f shell of trivalent Ce, Eu or Yb, the gap in r²SCAN usually opens at the 4f levels, and was 4 to 8 times too narrow in our tests on five oxides.", "r²SCAN can choose the wrong magnetic order, or give one to a crystal that really has none."], "caution": "Some of these results are doubtful; see the notes after them.", "values": {"surface_energy_J_per_m2": 0.13, "ionisation_energy_eV": 8.9, "electron_affinity_eV": 8.75, "ionisation_energy_hse06_eV": 10.57, "electron_affinity_hse06_eV": 8.49, "gap_at_face_eV": 0.16, "tensile_surface_stress_averaged_over_directions_N_per_m": 0.4, "outer_atoms_move_out_from_slab_middle_A": {"O": -0.06}, "moment_within_spheres_of_topmost_atoms_μB": {"Eu": 6.11}, "their_moment_within_spheres_in_the_crystal_μB": {"Eu": 6.08}}, "structure": {"cell": {"a": 9.317, "c": 5.79}, "sites": [["Eu", "2c", "1/3", "2/3", 0.25], ["Cl", "6h", 0.3876, 0.0945, 0.25], ["O", "6h", 0.0241, 0.4696, 0.25], ["O", "6h", 0.2134, 0.0176, 0.25], ["O", "12i", 0.2007, 0.7451, 0.5476]], "relaxed_in": "r²SCAN", "starting_structure": "a measured one from the Crystallography Open Database", "slab": {"atoms": 160, "thickness_A": 23.3, "surface_cell": {"a": 5.79, "b": 16.14, "gamma": 90.0}}}, "ground_state": {"method": "r²SCAN", "program": "dft", "energy_above_hull_meV_per_atom": 124, "magnetic_order": "ferromagnetic", "kind_of_order_is_decided_in_this_method": false}, "notes_on_the_results": {"notes": ["The face is weakly bound and r²SCAN lacks long-range dispersion forces, so its surface energy may be too low.", "HSE06 changes the step in potential across the face by 0.8 eV, far more than usual, so its band edges are less sure.", "The final run, on a finer mesh than the relaxation's, leaves forces of up to 0.19 eV/Å, so the moves are rough.", "The remaining notes are on the crystal's structure and ground state.", "Learned potentials relaxed some other structures of this formula and put them higher, and DFT didn't calculate them, so one may still be lower.", "Its Eu has a moment of about 6 μB, which marks it as trivalent, or nearly so. The real trivalent ion has no moment in its ground state, since its orbital moment, which is left out here, cancels its spin. r²SCAN also puts its one empty majority-spin 4f level at or just above the Fermi level, which closes any real gap or makes it far too narrow.", "The magnetic order is undecided, since the lowest states are too close to rank with confidence.", "A distortion to a lower symmetry shifts atoms by up to 0.02 Å, which is averaged out in the structure that is given."]}, "run_times": {"this_property": ["The learned potential PET-OMat, first guess at the structure, which DFT may not use (32 atoms): 13 s on 4 vCPUs (AMD EPYC).", "The learned potential PET-OMat, screening and relaxations of candidate slabs, 4 runs: from 4.1 min (at most 96 atoms, 1 face) to 16 min (at most 200 atoms, 9 faces) on 16 vCPUs (AMD EPYC), summing to 34 min.", "r²SCAN relaxation in a fixed cell, 9 runs (spin-polarised, cell with vacuum): from 1.9 min (64 atoms, 28 k-points, 7 steps) to 71 min (160 atoms, 16 k-points, 35 steps) on 16 vCPUs (AMD EPYC), summing to 2.0 h.", "r²SCAN single point, 10 runs (spin-polarised): from 58 s (64 atoms, 12 k-points, cell with vacuum) to 11 min (160 atoms, 25 k-points, cell with vacuum) on 16 vCPUs (AMD EPYC), summing to 40 min.", "r²SCAN single point (160 atoms, 40 k-points, spin-polarised, cell with vacuum): 8.9 min on 32 vCPUs (Intel Xeon).", "r²SCAN single point with band energies, 4 runs (spin-polarised): from 15 s (32 atoms, 24 k-points, bands at 1 k-point) to 16 min (160 atoms, 40 k-points, bands at 18 k-points, cell with vacuum) on 16 vCPUs (AMD EPYC), summing to 24 min.", "HSE06 single point with band energies (32 atoms, 24 k-points, bands at 5 k-points, spin-polarised): 2.0 min on 16 vCPUs (AMD EPYC).", "HSE06 single point (64 atoms, 12 k-points, spin-polarised, cell with vacuum): 11 min on 16 vCPUs (AMD EPYC).", "HSE06 single point (96 atoms, 8 k-points, spin-polarised, cell with vacuum): 15 min on 32 vCPUs (Intel Xeon).", "Together these used 75 vCPU-hours.", "These runs were for 3 cuts of its faces together."]}}